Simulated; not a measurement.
{"formula": "Sr3GeO", "space_group": "Pnma", "property": "refractive index and optical absorption", "method": {"name": "r²SCAN+rVV10 by independent particles, moved to HSE06's gap, without excitons, local fields, phonons or spin–orbit coupling", "program": "dft", "known_error": "In our tests on 54 crystals with direct gaps over 1.2 eV, it missed the refractive index measured below the gap by 3% on average, while Abbe numbers were about a quarter too high, and absorption near the edge was often only half the measured."}, "caution": "The crystal's structure or ground state is in some doubt; see the notes after the results.", "values": {"refractive_index_at_long_wavelengths": 3.36, "electronic_permittivity": 11.3, "refractive_index_at_589_nm": 3.52, "refractive_index_at_589_nm_by_polarisation": {"along a": 3.49, "along b": 3.52, "along c": 3.55}, "birefringence_at_long_wavelengths": 0.018, "birefringence_at_589_nm": 0.068, "abbe_number": null, "onset_of_direct_absorption_at_1_per_μm_eV": 0.78, "onset_above_band_gap_eV": 0.05, "onset_of_direct_absorption_at_10_per_μm_eV": 1.37, "direct_absorption_at_589_nm_per_μm": 26, "efficiency_of_an_ideal_solar_cell_0.5_μm_thick_by_direct_absorption_percent": 23.2}, "structure": {"cell": {"a": 7.109, "b": 10.06, "c": 7.109}, "sites": [["Sr", "4c", 0.0073, 0.25, 0.0575], ["Sr", "8d", 0.2234, 0.0297, 0.7231], ["Ge", "4c", 0.4805, 0.25, -0.0046], ["O", "4a", 0, 0, 0]], "relaxed_in": "r²SCAN+rVV10", "starting_structure": "a measured one from the Crystallography Open Database"}, "ground_state": {"method": "r²SCAN+rVV10", "program": "dft", "energy_above_hull_meV_per_atom": 0, "magnetic_order": "none"}, "notes_on_the_results": {"notes": ["Every transition is moved up by 0.19 eV, which makes the least direct gap 0.73 eV, as in HSE06. That is also its band gap.", "The transition across r²SCAN+rVV10's least direct gap, at Γ, is allowed: its Kane energy 2|p|²/m is 2.5 eV, as a mean over polarisations (0.00 along a, 6.0 along b and 1.4 along c). That is summed over the 2 transitions within about 0.03 eV of the lowest. Another strong transition lies only 0.08 eV higher, and isn't counted.", "The polarisations' onsets lie close together: their spread, from where one reaches 1 per μm to where all do, is 0.05 eV.", "Up to 8 eV, the mean ε₂, smoothed, has a peak of 13 at 2.9 eV.", "Light of 589 nm lies above the direct gap, so the index there is the real part of a complex one, which we haven't tested and which can change fast with the wavelength. The mean index doesn't rise from 656 nm to 486, where it is 3.61 and 3.54, so it has no Abbe number.", "Sunlight (AM1.5G) offers 59.0 mA/cm² above the band gap of 0.73 eV, of which a film 500 nm thick on a mirror, with no reflection at its front, absorbs 56.0. With only the radiative loss of a perfect absorber with that gap, a film's efficiency would be 23.2%.", "The onsets share the error of HSE06's gap. In our tests on 27 semiconductors to which it gave under 1 eV, HSE06 missed the measured gap by 0.2 eV on average.", "The remaining notes are on the crystal's structure and ground state.", "At its size, the gap in r²SCAN+rVV10 is typically 20 to 40% too narrow, by our tests, and can be under half the real one."]}, "run_times": {"this_property": ["HSE06 single point (20 atoms, 32 k-points): 99 s on 32 vCPUs (Intel Xeon).", "r²SCAN+rVV10 single point with independent-particle optics, 2 runs (20 atoms, 72 k-points): 21 s (1 k-point for the optics, 90 empty bands) and 5.8 min (152 empty bands) on 16 vCPUs (AMD EPYC).", "Together these used 2.5 vCPU-hours."]}}